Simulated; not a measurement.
{"series": "The ions of Ni(C2H4)(CO)ₙ, in the gas", "what_changes": "the number of CO ligands, n", "about": "These values are gathered from the members' own records, and the series may have further members that aren't given here. A pair of members is compared in the methods that have both. The methods disagree on it if two put it in opposite orders, each by more than any stated margin, and it's otherwise too close to tell if one is within that margin. Signs are counted likewise. A percentage is null where the mean size is within the margin. Agreement between methods doesn't show that they're right.", "quantities": [{"quantity": "the vertical ionisation energy, in eV", "methods_and_checks": ["Single points in PySCF, in a triple-zeta basis with diffuse functions (quadruple zeta for CCSD(T)), on ωB97X-D3(BJ) structures, with a shared spin–orbit shift and, unless the value is vertical, zero-point energy. A member may never have been made. The check that follows covers only the members that are marked as within it. On 24 measured vertical ionisation energies of transition metals' compounds (d⁰ and d¹⁰ halides and oxides, metallocenes and two carbonyls), ωB97M-V is off by a mean of 0.22 eV (2.3%), which passes the limit of 5% that was set beforehand, as do its trends."], "members": [{"member": "Ni(C2H4)", "note": "ωB97M-V is 0.40 eV from CCSD(T) for this value, so the main value is unsure. CCSD(T) is unsure, since its triples move it by 0.61 eV for this value.", "ωB97M-V": 6.67, "PBE0-D3(BJ)": 6.64, "r²SCAN-D4": 7.04, "B2GP-PLYP-D3(BJ)": 7.58, "CCSD(T)": 7.07}, {"member": "Ni(C2H4)(CO)", "note": "ωB97M-V is 0.52 eV from CCSD(T) for this value, so the main value is unsure. CCSD(T) is unsure, since its triples move it by 0.90 eV for this value. Its own record has more doubts.", "ωB97M-V": 7.23, "PBE0-D3(BJ)": 7.32, "r²SCAN-D4": 7.83, "B2GP-PLYP-D3(BJ)": 8.72, "CCSD(T)": 7.75}, {"member": "Ni(C2H4)(CO)2", "note": "ωB97M-V is 0.51 eV from CCSD(T) for this value, so the main value is unsure. CCSD(T) is unsure, since its triples move it by 0.87 eV for this value. Its own record has more doubts.", "ωB97M-V": 7.89, "PBE0-D3(BJ)": 7.99, "r²SCAN-D4": 8.51, "B2GP-PLYP-D3(BJ)": 9.49, "CCSD(T)": 8.4}, {"member": "Ni(C2H4)(CO)3", "note": "The double hybrid lies 1.46 eV outside the other functionals' range for this value. Either side may be wrong, as where one determinant describes a species badly.", "ωB97M-V": 7.7, "PBE0-D3(BJ)": 7.82, "r²SCAN-D4": 8.31, "B2GP-PLYP-D3(BJ)": 9.77}], "agreement": {"margin": 0.05, "all methods": {"on_each_member's_sign": {"agree": 4, "disagree": 0}, "on_each_pair's_order": {"agree": 5, "disagree": 1}}, "PBE0-D3(BJ) against ωB97M-V": {"on_each_member's_sign": {"agree": 4, "disagree": 0}, "on_each_pair's_order": {"agree": 6, "disagree": 0}, "mean_difference": 0.07, "mean_absolute_difference_as_percent_of_the_mean_size": 1.2, "mean_absolute_difference_in_changes_between_members_as_percent_of_their_mean_size": 11.1}, "r²SCAN-D4 against ωB97M-V": {"on_each_member's_sign": {"agree": 4, "disagree": 0}, "on_each_pair's_order": {"agree": 6, "disagree": 0}, "mean_difference": 0.55, "mean_absolute_difference_as_percent_of_the_mean_size": 7.5, "mean_absolute_difference_in_changes_between_members_as_percent_of_their_mean_size": 18.4}, "B2GP-PLYP-D3(BJ) against ωB97M-V": {"on_each_member's_sign": {"agree": 4, "disagree": 0}, "on_each_pair's_order": {"agree": 5, "disagree": 1}, "mean_difference": 1.52, "mean_absolute_difference_as_percent_of_the_mean_size": 20.6, "mean_absolute_difference_in_changes_between_members_as_percent_of_their_mean_size": 86.9}, "CCSD(T) against ωB97M-V": {"on_each_member's_sign": {"agree": 3, "disagree": 0}, "on_each_pair's_order": {"agree": 3, "disagree": 0}, "mean_difference": 0.477, "mean_absolute_difference_as_percent_of_the_mean_size": 6.6, "mean_absolute_difference_in_changes_between_members_as_percent_of_their_mean_size": 9.8}}}, {"quantity": "the adiabatic ionisation energy, in eV", "methods_and_checks": ["Single points in PySCF, in a triple-zeta basis with diffuse functions (quadruple zeta for CCSD(T)), on ωB97X-D3(BJ) structures, with a shared spin–orbit shift and, unless the value is vertical, zero-point energy. A member may never have been made. Each ion has the lowest form that any start reached. Other isomers weren't searched for, and may lie lower. The check that follows covers only the members that are marked as within it. On 23 measured adiabatic ionisation energies of transition metals' compounds (small oxides, carbonyls, Cp compounds and three monofluorides), ωB97M-V is off by a mean of 0.22 eV (2.9%), which passes the limit of 5% that was set beforehand, as do its trends."], "members": [{"member": "Ni(C2H4)", "note": "ωB97M-V is 0.55 eV from CCSD(T) for this value, so the main value is unsure. CCSD(T) is unsure, since its triples move it by 0.73 eV for this value.", "ωB97M-V": 6.42, "PBE0-D3(BJ)": 6.49, "r²SCAN-D4": 7.04, "B2GP-PLYP-D3(BJ)": 7.41, "CCSD(T)": 6.97}, {"member": "Ni(C2H4)(CO)", "note": "ωB97M-V is 0.65 eV from CCSD(T) for this value, so the main value is unsure. CCSD(T) is unsure, since its triples move it by 1.09 eV for this value. Its own record has more doubts.", "ωB97M-V": 6.74, "PBE0-D3(BJ)": 6.97, "r²SCAN-D4": 7.73, "B2GP-PLYP-D3(BJ)": 8.41, "CCSD(T)": 7.39}, {"member": "Ni(C2H4)(CO)2", "note": "ωB97M-V is 0.65 eV from CCSD(T) for this value, so the main value is unsure. CCSD(T) is unsure, since its triples move it by 1.07 eV for this value. Its own record has more doubts.", "ωB97M-V": 7.36, "PBE0-D3(BJ)": 7.62, "r²SCAN-D4": 8.36, "B2GP-PLYP-D3(BJ)": 9.17, "CCSD(T)": 8.01}, {"member": "Ni(C2H4)(CO)3", "note": "The double hybrid lies 1.31 eV outside the other functionals' range for this value. Either side may be wrong, as where one determinant describes a species badly. ", "ωB97M-V": 7.17, "PBE0-D3(BJ)": 7.44, "r²SCAN-D4": 8.2, "B2GP-PLYP-D3(BJ)": 9.51}], "agreement": {"margin": 0.05, "all methods": {"on_each_member's_sign": {"agree": 4, "disagree": 0}, "on_each_pair's_order": {"agree": 5, "disagree": 1}}, "PBE0-D3(BJ) against ωB97M-V": {"on_each_member's_sign": {"agree": 4, "disagree": 0}, "on_each_pair's_order": {"agree": 6, "disagree": 0}, "mean_difference": 0.208, "mean_absolute_difference_as_percent_of_the_mean_size": 3.0, "mean_absolute_difference_in_changes_between_members_as_percent_of_their_mean_size": 19.4}, "r²SCAN-D4 against ωB97M-V": {"on_each_member's_sign": {"agree": 4, "disagree": 0}, "on_each_pair's_order": {"agree": 6, "disagree": 0}, "mean_difference": 0.91, "mean_absolute_difference_as_percent_of_the_mean_size": 13.1, "mean_absolute_difference_in_changes_between_members_as_percent_of_their_mean_size": 38.2}, "B2GP-PLYP-D3(BJ) against ωB97M-V": {"on_each_member's_sign": {"agree": 4, "disagree": 0}, "on_each_pair's_order": {"agree": 5, "disagree": 1}, "mean_difference": 1.7, "mean_absolute_difference_as_percent_of_the_mean_size": 24.6, "mean_absolute_difference_in_changes_between_members_as_percent_of_their_mean_size": 128.9}, "CCSD(T) against ωB97M-V": {"on_each_member's_sign": {"agree": 3, "disagree": 0}, "on_each_pair's_order": {"agree": 3, "disagree": 0}, "mean_difference": 0.617, "mean_absolute_difference_as_percent_of_the_mean_size": 9.0, "mean_absolute_difference_in_changes_between_members_as_percent_of_their_mean_size": 10.6}}}, {"quantity": "the adiabatic electron affinity, in eV", "methods_and_checks": ["Single points in PySCF, in a triple-zeta basis with diffuse functions (quadruple zeta for CCSD(T)), on ωB97X-D3(BJ) structures, with a shared spin–orbit shift and, unless the value is vertical, zero-point energy. A member may never have been made. Each ion has the lowest form that any start reached. Other isomers weren't searched for, and may lie lower. The check that follows covers only the members that are marked as within it. On 36 measured adiabatic electron affinities of transition metals' compounds (mostly oxides and carbonyls, with only two halides), ωB97M-V is off by a mean of 0.20 eV (9.8%), which passes the limit of 12% that was set beforehand, as do its trends."], "members": [{"member": "Ni(C2H4)", "note": "Ni(C2H4)⁻ holds its electron so weakly that more diffuse functions might bind it markedly more.", "ωB97M-V": 0.13, "PBE0-D3(BJ)": 0.31, "r²SCAN-D4": 0.42, "B2GP-PLYP-D3(BJ)": -0.01, "CCSD(T)": 0.31}, {"member": "Ni(C2H4)(CO)", "note": "The double hybrid lies 1.59 eV outside the other functionals' range for this value. Either side may be wrong, as where one determinant describes a species badly. In B2GP-PLYP-D3(BJ) the vertical affinity is above the adiabatic one, by up to 1.47 eV in electronic energy, which a method's own lowest structures and states couldn't give. These are single points on ωB97X-D3(BJ)'s, so at least one of the two values is poor there. Its own record has more doubts.", "ωB97M-V": 0.36, "PBE0-D3(BJ)": 0.5, "r²SCAN-D4": 0.59, "B2GP-PLYP-D3(BJ)": -1.23, "CCSD(T)": 0.32}, {"member": "Ni(C2H4)(CO)2", "ωB97M-V": 0.16, "PBE0-D3(BJ)": 0.41, "r²SCAN-D4": 0.56, "B2GP-PLYP-D3(BJ)": 0.12, "CCSD(T)": 0.24}, {"member": "Ni(C2H4)(CO)3", "note": "Ni(C2H4)(CO)3⁻ has 2 stretched or broken Ni–C bonds (3.79, 4.04 Å). Without the long bonds, its pieces are C3NiO3 (Hirshfeld charge -0.94) and C2H4 (Hirshfeld charge -0.06). So this value isn't comparable with an intact ion's. In the reference determinant of B2GP-PLYP-D3(BJ), Ni(C2H4)(CO)3⁻ is a mixture of spins (⟨S²⟩ is 1.00, against 0.75 for a pure doublet), which makes B2GP-PLYP-D3(BJ) less sure.", "ωB97M-V": 0.36, "PBE0-D3(BJ)": 0.63, "r²SCAN-D4": 0.71, "B2GP-PLYP-D3(BJ)": -0.12}], "agreement": {"margin": 0.05, "all methods": {"on_each_member's_sign": {"agree": 1, "disagree": 2, "too_close_to_tell": 1}, "on_each_pair's_order": {"agree": 0, "disagree": 5, "too_close_to_tell": 1}}, "PBE0-D3(BJ) against ωB97M-V": {"on_each_member's_sign": {"agree": 4, "disagree": 0}, "on_each_pair's_order": {"agree": 4, "disagree": 0, "too_close_to_tell": 2}, "mean_difference": 0.21, "mean_absolute_difference_as_percent_of_the_mean_size": 83.2, "mean_absolute_difference_in_changes_between_members_as_percent_of_their_mean_size": 51.7}, "r²SCAN-D4 against ωB97M-V": {"on_each_member's_sign": {"agree": 4, "disagree": 0}, "on_each_pair's_order": {"agree": 3, "disagree": 0, "too_close_to_tell": 3}, "mean_difference": 0.318, "mean_absolute_difference_as_percent_of_the_mean_size": 125.7, "mean_absolute_difference_in_changes_between_members_as_percent_of_their_mean_size": 64.0}, "B2GP-PLYP-D3(BJ) against ωB97M-V": {"on_each_member's_sign": {"agree": 1, "disagree": 2, "too_close_to_tell": 1}, "on_each_pair's_order": {"agree": 0, "disagree": 4, "too_close_to_tell": 2}, "mean_difference": -0.562, "mean_absolute_difference_as_percent_of_the_mean_size": 222.8, "mean_absolute_difference_in_changes_between_members_as_percent_of_their_mean_size": 560.7}, "CCSD(T) against ωB97M-V": {"on_each_member's_sign": {"agree": 3, "disagree": 0}, "on_each_pair's_order": {"agree": 1, "disagree": 0, "too_close_to_tell": 2}, "mean_difference": 0.0733, "mean_absolute_difference_as_percent_of_the_mean_size": 46.2, "mean_absolute_difference_in_changes_between_members_as_percent_of_their_mean_size": 95.7}}}, {"quantity": "the peak of the total cross section for ionisation by electrons, in Å²", "methods_and_checks": ["The binary-encounter-Bethe (BEB) model, on PySCF's Hartree–Fock orbitals with its threshold moved to DFT's ionisation energy, or on G₀W₀'s levels from ωB97X-D3(BJ). Both have core potentials beyond Ne. On 1 measured peak cross section of a transition metal's compound, BEB on Hartree–Fock's levels is off by 0.30 Å² (2.0%), but that is too few to judge."], "members": [{"member": "Ni(C2H4)", "BEB on Hartree–Fock's levels": 9.56, "BEB on G₀W₀'s levels": 11.7}, {"member": "Ni(C2H4)(CO)", "BEB on Hartree–Fock's levels": 11.3, "BEB on G₀W₀'s levels": 13.7}, {"member": "Ni(C2H4)(CO)2", "BEB on Hartree–Fock's levels": 13.2, "BEB on G₀W₀'s levels": 15.7}, {"member": "Ni(C2H4)(CO)3", "BEB on Hartree–Fock's levels": 15.3, "BEB on G₀W₀'s levels": 18.5}], "agreement": {"BEB on G₀W₀'s levels against BEB on Hartree–Fock's levels": {"on_each_member's_sign": {"agree": 4, "disagree": 0}, "on_each_pair's_order": {"agree": 6, "disagree": 0}, "mean_difference": 2.56, "mean_absolute_difference_as_percent_of_the_mean_size": 20.7, "mean_absolute_difference_in_changes_between_members_as_percent_of_their_mean_size": 17.2}}}, {"quantity": "the mean static electronic polarisability, in Å³", "methods_and_checks": ["ωB97M-V without its VV10 term, in PySCF, with all electrons in x2c-TZVPPall and diffuse functions. The polarisability is the electronic part alone, from the dipole in small static fields. The check that follows covers only the members that are marked as within it. On 16 measured polarisabilities (of hydrides, halides, three metallocenes and OsO4), ωB97M-V is off by a mean of 0.31 Å³ (3.6%), which passes the limit of 6% that was set beforehand, as do its trends."], "members": [{"member": "Ni(C2H4)", "ωB97M-V": 8.53}, {"member": "Ni(C2H4)(CO)", "ωB97M-V": 10.6}, {"member": "Ni(C2H4)(CO)2", "ωB97M-V": 12.2}, {"member": "Ni(C2H4)(CO)3", "ωB97M-V": 14.5}]}]}